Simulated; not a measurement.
{"formula": "Pd2AgGa8", "space_group": "C2/m", "property": "plasma frequency and Fermi velocity", "method": {"name": "r²SCAN", "program": "The DFT code and BoltzTraP2 26.3.1", "known_error": "In our tests on 28 metals, its plasma frequencies missed the measured ones by 13% in the median and were mostly too high, most of all in the magnets Fe and FeSn, at 1.7 and 2.6 times the measured."}, "notes": ["BoltzTraP2 interpolated the bands from 6818 irreducible k-points. The sums over the Fermi surface are at 300 K, without spin–orbit coupling. The plasma frequency is Drude's, unscreened. All electrons are taken to have one mean free path λ, which isn't calculated. Correlations that make electrons heavier are left out."], "values": {"plasma_frequency_eV": 5.11, "rms_fermi_velocity_1e5_m_per_s": 8.3, "resistivity_times_mean_free_path_1e-16_ohm_m2": 16.8, "lowest_plasma_frequency_eV": 3.92, "highest_plasma_frequency_eV": 5.75, "resistivity_times_mean_free_path_along_best_axis_1e-16_ohm_m2": 13.6, "resistivity_times_mean_free_path_along_worst_axis_1e-16_ohm_m2": 25.9}, "structure": {"cell": {"a": 11.652, "b": 7.092, "c": 4.953, "beta": 106.6}, "sites": [["Pd", "4i", 0.2322, 0, 0.9478], ["Ag", "2a", 0, 0, 0], ["Ga", "4i", 0.1931, 0, 0.4226], ["Ga", "4i", 0.4151, 0, 0.7635], ["Ga", "8j", 0.1013, 0.2825, 0.7209]], "relaxed_in": "r²SCAN", "starting_structure": "a calculated one from the Alexandria database"}, "ground_state": {"method": "r²SCAN", "program": "dft", "energy_above_hull_meV_per_atom": 103, "magnetic_order": "none"}, "notes_on_the_results": {"notes": ["The plasma frequency is 5.75 eV at 22° from the normal to the ab plane, 5.47 along b and 3.92 at 3° from [10−1], with a root mean square of 5.11. On their own k-mesh, these sums have 0.26 states per eV and atom at the Fermi level.", "The resistivity times λ is 13.6 × 10⁻¹⁶ Ω m² at 21° from the normal to the ab plane, 14.9 along b and 25.9 along [10−1], with a harmonic mean of 16.8."]}, "run_times": {"this_property": ["r²SCAN single point with band energies, 13 runs (11 atoms, 252 k-points): from 13 s (bands at 113 k-points) to 84 s (bands at 1,705 k-points) on 16 vCPUs (Intel Xeon), summing to 9.5 min.", "BoltzTraP2, band interpolation and Boltzmann transport, 4 runs (11 atoms, 4 bands): from 8 s (113 irreducible k-points) to 37 s (2,322 irreducible k-points) on 4 vCPUs (AMD EPYC), summing to 64 s.", "BoltzTraP2, band interpolation and Boltzmann transport (11 atoms, 4 bands, 6,818 irreducible k-points): 2.0 min on 32 vCPUs (AMD EPYC).", "Together these used 3.6 vCPU-hours."]}}